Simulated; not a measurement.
{"formula": "Ba8IrPdAu2", "space_group": "P2/m", "property": "Mössbauer parameters", "of": {"nucleus": "197Au"}, "method": {"name": "r²SCAN", "program": "dft", "known_error": "Those of linear gold(I) were 11 to 38% too small, and those of square-planar gold(III) up to 1.9 mm/s off, most of all where the measured one is near zero."}, "notes": ["Spin–orbit coupling is left out, which can move the gradients at and beside Ir and Au. In our tests it moved some heavy elements' by next to nothing, and Bi's in Bi₂Se₃ by over half.", "The line was fitted to shifts from −1.47 to +2.45 mm/s, so one outside that range may be further off."], "structure": {"cell": {"a": 7.6, "b": 9.44, "c": 7.677, "beta": 90.55}, "sites": [["Ba", "2m", 0.2707, 0, 0.2963], ["Ba", "2n", 0.2807, 0.5, 0.3064], ["Ba", "4o", 0.2035, 0.2401, 0.8199], ["Ir", "1a", 0, 0, 0], ["Pd", "1b", 0, 0.5, 0], ["Au", "2l", 0.5, 0.2477, 0.5]], "relaxed_in": "r²SCAN", "starting_structure": "a calculated one from the Alexandria database"}, "values": {"sites": {"Au": {"isomer_shift_mm_per_s": null, "quadrupole_splitting_mm_per_s": 0.88, "Vzz_1e21_V_per_m2": 8.01, "asymmetry": 0.48, "Vzz_axis": "along b"}}}, "ground_state": {"method": "r²SCAN", "program": "dft", "energy_above_hull_meV_per_atom": null, "magnetic_order": "none"}, "notes_on_the_results": {"notes": ["The parameters are for atoms at rest. Velocities are for the γ ray of 77.3 keV. The splitting has the sign of eQVzz, for the ground level's tabulated quadrupole moment Q of +547 mb (Stone, IAEA, INDC(NDS)-0833, 2021).", "At Au the isomer shift comes out as +8.64 mm/s.", "By Löwdin's projections in the DFT code, Au's d orbitals hold 9.71 electrons, and dxy + dx²−y² − (dxz + dyz)/2 − dz² is 0.00, with z along the axis of Vzz. These counts move charge from anions to cations, so they compare only between sites with like neighbours, and to about 0.03 electron. A positive imbalance makes Vzz more positive, but uneven p orbitals, which aren't counted, often outweigh it.", "The isomer shift is against a source in Pt, from the density at the nucleus by a straight line that is fitted to the measured shifts of 12 sites. It misses those by nearly a fifth of their range, so the shift isn't given as a value.", "The remaining notes are on the crystal's structure and ground state.", "We don't give the energy above the hull, which is in doubt."]}, "run_times": {"this_property": ["r²SCAN single point with electric field gradients (12 atoms, 360 k-points): 2.9 min on 4 vCPUs (Intel Xeon).", "r²SCAN single point with electric field gradients on a coarser k-mesh as a check (12 atoms, 160 k-points): 2.5 min on 4 vCPUs (Intel Xeon).", "r²SCAN single point (12 atoms, 160 k-points): 29 s on 16 vCPUs (AMD EPYC).", "Together these used 29 vCPU-minutes."]}}